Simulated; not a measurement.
{"formula": "BiCuW2O8", "space_group": "P-1", "property": "band gap", "method": {"name": "HSE06, without phonons or spin–orbit coupling, but for the values that name the coupling", "program": "dft", "known_error": "In our tests on 25 oxides of early transition metals to which it gave 2 to 4 eV, HSE06 missed the measured gap, mostly an edge of absorption, by 0.4 eV on average, and was usually too wide."}, "notes": ["HSE06's band edges were sought on its k-mesh, at points where the ground state's bands lie at or near their edges, and where its own levels pointed to a narrower gap. So a place that symmetry doesn't fix is usually taken from those bands, and is only rough.", "The change that spin–orbit coupling makes to the gap is from HSE06 made self-consistent with it.", "Coordinates of k are in the reciprocal axes of the conventional cell.", "The remaining notes are on the crystal's structure and ground state.", "A measured crystal that otherwise matches it is reported with a distortion to a lower symmetry, which the calculated one lacks.", "r²SCAN binds monovalent Cu in oxides too weakly against divalent Cu and the metal, by about 0.1 eV for each Cu atom in our test against measurement. So it makes Cu₂O unstable against CuO and Cu, though the real one is stable."], "structure": {"cell": {"a": 5.01, "b": 6.052, "c": 6.161, "alpha": 109.45, "beta": 92.08, "gamma": 112.49}, "sites": [["Bi", "1a", 0, 0, 0], ["Cu", "1f", 0.5, 0, 0.5], ["W", "2i", 0.2443, 0.4767, 0.6667], ["O", "2i", 0.003, 0.254, 0.7759], ["O", "2i", 0.032, 0.6899, 0.6623], ["O", "2i", 0.4608, 0.2968, 0.5227], ["O", "2i", 0.4965, 0.7255, 0.9244]], "relaxed_in": "r²SCAN", "starting_structure": "a measured one from the Crystallography Open Database"}, "values": {"band_gap_eV": 2.37, "gap_type": "indirect", "valence_top_at": "zone-boundary point k = (0.5, −0.5, 0)", "conduction_bottom_at": "near k = (−0.24, 0.49, 0.18)", "least_direct_gap_eV": 2.44, "least_direct_gap_at": "zone-boundary point k = (0.5, −0.5, 0)", "band_gap_with_spin_orbit_eV": 1.81, "gap_type_with_spin_orbit": "direct, or nearly so", "least_direct_gap_with_spin_orbit_eV": 1.81}, "measured": ["Measured: smallest direct gap 1.95 eV (triclinic, powder, UV-vis absorption).", "Measured: smallest direct gap 1.97 eV (triclinic, powder, steady-state photoluminescence)."], "ground_state": {"method": "r²SCAN", "program": "dft", "energy_above_hull_meV_per_atom": 28, "band_gap_eV": 1.35, "band_gap_with_spin_orbit_eV": 0.94, "magnetic_order": "none"}, "notes_on_the_results": {"notes": ["The remaining notes are on the crystal's structure and ground state.", "The crystal's relaxation began in space group P1 with 12 atoms in the primitive cell, and ended within 0.03 Å of the higher symmetry of space group P-1."]}, "run_times": {"this_property": ["HSE06 single point with band energies, 2 runs (12 atoms): 19 s (36 k-points, bands at 2 k-points) and 48 s (120 k-points, bands at 5 k-points) on 16 vCPUs (AMD EPYC).", "HSE06+SOC single point with band energies (12 atoms, 36 k-points, bands at 2 k-points): 2.6 min on 16 vCPUs (AMD EPYC).", "Together these used 60 vCPU-minutes."]}}